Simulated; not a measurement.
{"formula": "SrTa2O6", "space_group": "P4/mmm", "property": "spin–orbit splittings at the band edges", "method": {"name": "r²SCAN with spin–orbit coupling", "program": "dft", "known_error": "In our tests on 11 semiconductors with no atom heavier than tellurium, r²SCAN's split-off energies were typically 5% under the measured ones (in Carrier and Wei, arXiv:cond-mat/0403409), while its gaps are usually too narrow, and its spin splittings have had only one test against measurement (Sakano et al., arXiv:1205.3005)."}, "notes": ["The bands, and so the gap, were made self-consistent with spin–orbit coupling, with no atom moved.", "The crystal has an inversion, which with time reversal keeps every level twofold, so no band's spins are split.", "The remaining notes are on the crystal's structure and ground state.", "The gap in r²SCAN is typically 20 to 30% too narrow, by our tests."], "structure": {"cell": {"a": 3.932, "c": 7.969}, "sites": [["Sr", "1a", 0, 0, 0], ["Ta", "2h", 0.5, 0.5, 0.2605], ["O", "1c", 0.5, 0.5, 0], ["O", "1d", 0.5, 0.5, 0.5], ["O", "4i", 0, 0.5, 0.2334]], "relaxed_in": "r²SCAN", "starting_structure": "a calculated one from the Open Quantum Materials Database"}, "values": {"r²SCAN_gap_without_the_coupling_eV": 2.66, "r²SCAN_gap_with_the_coupling_eV": 2.61, "valence_top_at": "M", "conduction_bottom_at": "Γ", "valence_spin_splitting_meV": 0, "valence_spin_splitting_coefficient_α_eV_Å": 0, "conduction_spin_splitting_meV": 0, "conduction_spin_splitting_coefficient_α_eV_Å": 0}, "measured": ["Measured on SrTa2O6 (orthorhombic, Pnma): band gap 4.4 eV.", "Measured on SrTa2O6 (Pnma): band gap 4.4 eV (powder, diffuse-reflection absorption spectroscopy).", "Measured on SrTa2O6 (phase not stated): band gap 4.4 eV (powder)."], "ground_state": {"method": "r²SCAN", "program": "dft", "energy_above_hull_meV_per_atom": 27, "magnetic_order": "none"}, "notes_on_the_results": {"notes": ["Without the coupling, neither edge is a threefold level that lies clear of the other bands, so no split-off energy is given.", "The remaining notes are on the crystal's structure and ground state.", "The crystal lies 27 meV per atom above another structure of this formula, a measured one (COD 1534928) in space group Pnma."]}, "run_times": {"this_property": ["r²SCAN+SOC single point with band energies (9 atoms, 64 k-points, with a search for the band edges over many further k-points): 7 s on 16 vCPUs (AMD EPYC)."]}}